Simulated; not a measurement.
{"material": "amorphous SiO₂/largely crystalline HfO₂ with an oxide layer of 50% Sr and 50% Ti", "family": "dipole layers between amorphous silica and largely crystalline hafnia", "design": {"dopant": "Sr", "codopant": "Ti", "share": 50}, "added_cations_1e14_per_cm2": {"Sr": 3.63, "Ti": 3.63}, "method": "Learned potentials made this structure. NEP89 quenched the two films, and PET-MAD relaxed them, and then, with every mass set to 25 u, melted the middle of the stack at 5000 K, held it at 3200 K for 4.5 ps, cooled it to 1400 K in 9 ps and then to 100 K, and relaxed it. r²SCAN at 500 eV (PAW, Γ point, dipole correction) then relaxed it for up to 12 steps, towards 0.12 eV/Å. Atoms tagged 0 stayed where the potentials put them, and those tagged 2 moved as one body. The undoped stacks' and crystalline oxides' values were calculated beforehand in the DFT code, with the same PAW files. A threshold shift is the vacuum step of a blank, which is the same stack with a layer of HfO₂, less this stack's.", "check_against_measurements": "This method missed its check: for six elements, differences between mean shifts were 0.32 V off, where 0.25 was allowed and predicting no change gives 0.44. That supports a large change's direction, and not its size. The other quantities are unchecked. Measured with Sr alone, in other stacks: the most negative of five caps of unknown dose (Kirsch et al., Applied Physics Letters, 2008), whose shifts were 0.25 to 0.6 V in size (Sivasubramani et al., VLSI Symposium 2007). Measured with Ti alone, in other stacks: about +0.25 V for 1 nm of its oxide (Maeng et al., Applied Physics Letters 96, 082905, 2010).", "limits": "There is no silicon channel, gate metal or fixed charge, and the layer was put at the interface by hand. The potentials have no explicit long-range electrostatics. PET-MAD's energies favour large dipoles more than r²SCAN's do, so it probably exaggerates differences between layers. The slab's free faces can set its gap. The melt's height is fixed by an assumed volume for each oxide, which the added thickness mostly repeats.", "note": "This is one small glass. Its step scatters from glass to glass by 0.6 to 1.2 V, depending on the layer, so only the mean of many is a prediction. A state's shares are as the DFT code divides it among the atoms, and another division would give other shares.", "zero_of_the_shifts": "The blank only adds HfO₂ to HfO₂, which should shift nothing, yet its vacuum step lies 0.26 ± 0.05 V from that of the stack with no layer, for an unknown cause. So the zero of these shifts is unsure by about that much, and those from the blank were mostly more negative than the measured ones.", "threshold_shift_of_all_cells_V": {"mean": -0.597, "standard_error": 0.075, "cells": 128, "mean_from_the_stack_with_no_layer": -0.332}, "r2SCAN": {"vacuum_step_hafnia_less_silica_eV": -1.169, "slab_gap_eV": 3.094, "highest_filled_state_shares": {"Si": 0.0, "O": 0.94, "Hf": 0.05, "Ti": 0.01, "Sr": 0.01}, "lowest_empty_state_shares": {"Si": 0.02, "O": 0.19, "Hf": 0.0, "Ti": 0.78, "Sr": 0.0}, "threshold_shift_V": -0.432, "largest_force_left_eV_per_angstrom": 0.062, "dopants": {"Sr": {"effective_coordination_number": 4.88, "oxygen_bond_angstrom": 2.5, "share_of_its_oxygens_on_Si": 0.21, "share_of_its_oxygens_on_Hf": 0.79}, "Ti": {"effective_coordination_number": 3.86, "oxygen_bond_angstrom": 1.84, "share_of_its_oxygens_on_Si": 0.5, "share_of_its_oxygens_on_Hf": 0.56}}, "Si_O_Si_bridges": 41, "oxygens_on_one_Si": 14, "O_O_bonds": 0}, "structure_from_the_learned_potentials": {"cell_angstrom": [10.5, 10.5, 29.0], "elements": "Si Si Si Si O Si O O O O O O O O Si O Si O O O O Si Si O Si O Si Si O Si O Si O O Si O O Si Si O Si O O O Si O Si O O O O O O O O Si O O O Si O O O O O O Si O O O Si O O O O Hf Hf Hf O O Hf O Hf O Hf O O Hf O O Hf Hf O O Hf Hf O O Hf Hf O O O O Hf O O Hf O Hf O O Hf O O O O O O O Hf O O O O Hf Hf O O O O O Hf Hf O O O O O O O O Hf Hf Ti O Sr O O Ti O O Sr Ti Sr O O O Sr O O Ti O O", "tags": "10110101010010101001100110010000001010010001110011011111001011010101111012222222211112211112212111111122111221212121221211121121221112221212222211111111111111111111", "positions_angstrom": [[3.823, 0.046, 11.862], [0.029, 0.477, 6.303], [4.954, 2.52, 13.524], [1.419, 0.938, 9.994], [0.359, 4.674, 5.664], [0.076, 2.594, 12.137], [9.82, 3.483, 7.686], [9.362, 9.768, 12.292], [0.684, 6.24, 7.874], [2.624, 9.343, 19.057], [0.181, 1.954, 5.652], [3.672, 9.9, 7.955], [0.169, 7.279, 10.15], [10.15, 7.222, 5.675], [4.628, 3.845, 9.626], [7.643, 7.976, 5.753], [10.375, 5.993, 9.21], [6.54, 6.491, 7.551], [8.519, 3.264, 5.383], [4.595, 10.06, 10.512], [2.421, 0.58, 11.215], [5.299, 6.483, 8.563], [2.772, 0.63, 7.354], [5.071, 2.034, 15.054], [8.001, 9.776, 11.373], [7.267, 3.893, 7.605], [9.726, 9.904, 8.824], [1.832, 4.637, 10.964], [4.418, 3.445, 8.054], [9.18, 8.419, 6.179], [9.658, 9.838, 5.504], [4.358, 3.107, 6.484], [4.987, 6.878, 5.472], [2.139, 1.494, 8.582], [4.039, 8.418, 14.306], [1.559, 10.446, 6.512], [3.769, 9.335, 12.955], [0.732, 6.16, 6.244], [6.57, 6.749, 5.963], [5.186, 7.976, 9.164], [3.713, 6.039, 6.135], [9.44, 8.628, 7.798], [3.912, 6.239, 7.739], [4.518, 1.308, 12.573], [4.02, 9.082, 9.353], [1.231, 8.518, 12.154], [8.556, 4.02, 8.56], [9.779, 0.637, 7.748], [7.36, 0.795, 11.542], [3.308, 1.556, 17.692], [2.232, 6.563, 5.742], [0.34, 1.976, 10.633], [5.352, 5.359, 9.738], [7.051, 8.585, 11.747], [8.269, 3.178, 9.895], [10.342, 8.69, 12.993], [7.074, 5.351, 5.312], [8.817, 5.601, 8.883], [9.0, 3.026, 12.45], [9.993, 3.36, 6.075], [0.605, 4.724, 9.911], [5.642, 2.911, 10.459], [3.708, 4.437, 5.787], [0.636, 10.05, 9.608], [3.584, 1.677, 6.395], [2.221, 6.165, 11.397], [7.146, 3.866, 5.981], [3.156, 3.925, 10.346], [2.705, 8.296, 9.927], [8.49, 9.86, 9.82], [1.602, 7.608, 10.886], [5.812, 2.971, 5.75], [7.649, 5.572, 20.057], [0.727, 6.727, 23.635], [7.73, 6.727, 23.628], [4.23, 0.108, 22.157], [5.979, 2.773, 23.258], [7.73, 0.11, 22.159], [5.979, 4.243, 21.865], [9.482, 6.772, 21.672], [9.479, 2.772, 23.264], [4.362, 0.636, 20.042], [2.191, 7.355, 19.497], [2.754, 8.439, 15.339], [4.744, 2.681, 16.938], [5.981, 6.771, 21.672], [9.48, 4.243, 21.874], [7.454, 4.217, 18.289], [5.559, 3.199, 18.717], [6.356, 5.775, 17.772], [8.064, 3.353, 14.568], [7.73, 5.358, 22.155], [7.726, 3.92, 23.685], [0.886, 5.658, 20.059], [0.73, 5.36, 22.16], [9.9, 5.842, 14.51], [0.416, 9.322, 17.221], [7.267, 3.183, 16.473], [9.555, 6.355, 19.54], [2.422, 0.865, 19.4], [1.118, 2.576, 19.206], [7.847, 5.378, 14.295], [2.476, 1.524, 21.675], [2.478, 9.496, 21.874], [9.793, 2.048, 19.7], [9.277, 1.271, 17.938], [4.053, 6.292, 19.811], [0.728, 0.11, 22.161], [5.981, 1.52, 21.675], [5.908, 6.853, 19.426], [2.476, 6.774, 21.677], [6.484, 3.041, 13.081], [4.23, 5.359, 22.156], [9.895, 7.033, 16.027], [4.231, 6.725, 23.63], [7.858, 0.156, 19.973], [9.478, 9.495, 21.869], [4.23, 3.918, 23.683], [0.403, 0.256, 19.975], [5.98, 9.492, 21.868], [6.237, 1.414, 19.581], [9.406, 4.732, 18.228], [9.872, 3.889, 15.09], [0.729, 1.478, 23.636], [7.854, 2.793, 19.715], [9.502, 9.482, 18.706], [2.479, 2.772, 23.261], [8.63, 1.311, 15.05], [7.728, 9.169, 23.685], [0.726, 9.17, 23.686], [3.642, 4.257, 16.269], [6.15, 0.948, 17.535], [3.297, 5.23, 14.577], [2.478, 8.023, 23.262], [4.23, 9.167, 23.684], [0.73, 3.92, 23.688], [0.966, 1.425, 15.97], [7.73, 1.477, 23.634], [5.689, 8.404, 18.392], [4.229, 1.476, 23.63], [2.48, 4.245, 21.872], [9.479, 1.523, 21.678], [5.98, 8.021, 23.258], [9.478, 8.021, 23.258], [7.906, 0.931, 16.756], [8.254, 9.732, 16.905], [7.199, 7.652, 16.424], [1.437, 5.697, 14.723], [3.981, 3.821, 13.387], [0.002, 0.71, 14.812], [0.234, 8.083, 19.594], [1.143, 3.862, 12.229], [4.222, 9.676, 17.146], [1.05, 8.003, 16.253], [1.036, 3.721, 17.024], [0.483, 1.529, 13.263], [8.391, 7.808, 18.731], [5.36, 8.795, 15.128], [6.497, 6.549, 12.466], [0.222, 9.294, 14.47], [4.291, 6.819, 13.84], [7.288, 2.526, 11.298], [1.839, 6.947, 17.55], [9.659, 7.221, 13.073]]}, "structure_after_r2SCAN": {"cell_angstrom": [10.5, 10.5, 29.0], "elements": "Si Si Si Si O Si O O O O O O O O Si O Si O O O O Si Si O Si O Si Si O Si O Si O O Si O O Si Si O Si O O O Si O Si O O O O O O O O Si O O O Si O O O O O O Si O O O Si O O O O Hf Hf Hf O O Hf O Hf O Hf O O Hf O O Hf Hf O O Hf Hf O O Hf Hf O O O O Hf O O Hf O Hf O O Hf O O O O O O O Hf O O O O Hf Hf O O O O O Hf Hf O O O O O O O O Hf Hf Ti O Sr O O Ti O O Sr Ti Sr O O O Sr O O Ti O O", "tags": "10110101010010101001100110010000001010010001110011011111001011010101111012222222211112211112212111111122111221212121221211121121221112221212222211111111111111111111", "positions_angstrom": [[3.859, 0.197, 11.774], [0.029, 0.477, 6.303], [4.96, 2.72, 13.384], [1.395, 0.968, 9.975], [0.359, 4.674, 5.664], [0.095, 2.633, 12.104], [9.82, 3.483, 7.686], [9.425, 9.896, 12.201], [0.684, 6.24, 7.874], [2.661, 9.7, 18.833], [0.181, 1.954, 5.652], [3.672, 9.9, 7.955], [0.191, 7.308, 10.132], [10.15, 7.222, 5.675], [4.634, 3.853, 9.61], [7.643, 7.976, 5.753], [10.375, 6.011, 9.211], [6.54, 6.491, 7.551], [8.519, 3.264, 5.383], [4.62, 10.142, 10.443], [2.43, 0.666, 11.168], [5.299, 6.483, 8.563], [2.772, 0.63, 7.354], [5.026, 2.238, 14.912], [8.025, 9.838, 11.357], [7.267, 3.893, 7.605], [9.726, 9.904, 8.824], [1.852, 4.666, 10.949], [4.418, 3.445, 8.054], [9.18, 8.419, 6.179], [9.658, 9.838, 5.504], [4.358, 3.107, 6.484], [4.987, 6.878, 5.472], [2.139, 1.494, 8.582], [4.119, 8.636, 14.21], [1.559, 10.446, 6.512], [3.814, 9.516, 12.868], [0.732, 6.16, 6.244], [6.57, 6.749, 5.963], [5.206, 7.976, 9.178], [3.713, 6.039, 6.135], [9.44, 8.628, 7.798], [3.912, 6.239, 7.739], [4.526, 1.499, 12.439], [4.047, 9.101, 9.342], [1.315, 8.627, 12.077], [8.556, 4.02, 8.56], [9.779, 0.637, 7.748], [7.35, 0.833, 11.564], [3.364, 1.952, 17.527], [2.232, 6.563, 5.742], [0.317, 2.009, 10.597], [5.367, 5.364, 9.736], [7.1, 8.639, 11.758], [8.3, 3.182, 9.889], [10.429, 8.85, 12.902], [7.074, 5.351, 5.312], [8.817, 5.601, 8.883], [9.034, 3.104, 12.4], [9.993, 3.36, 6.075], [0.609, 4.756, 9.92], [5.658, 2.909, 10.404], [3.708, 4.437, 5.787], [0.632, 10.061, 9.61], [3.584, 1.677, 6.395], [2.236, 6.198, 11.399], [7.146, 3.866, 5.981], [3.163, 3.963, 10.307], [2.742, 8.298, 9.89], [8.465, 9.905, 9.788], [1.63, 7.644, 10.856], [5.812, 2.971, 5.75], [7.703, 5.913, 19.839], [0.778, 7.118, 23.423], [7.781, 7.118, 23.416], [4.281, 0.499, 21.945], [6.03, 3.164, 23.046], [7.78, 0.501, 21.947], [6.03, 4.634, 21.653], [9.533, 7.163, 21.46], [9.53, 3.164, 23.052], [4.406, 0.981, 19.842], [2.252, 7.717, 19.301], [2.824, 8.662, 15.216], [4.816, 3.032, 16.76], [6.032, 7.162, 21.46], [9.531, 4.635, 21.662], [7.501, 4.565, 18.096], [5.612, 3.556, 18.543], [6.395, 6.113, 17.563], [8.151, 3.572, 14.423], [7.781, 5.749, 21.943], [7.776, 4.312, 23.473], [0.938, 6.023, 19.851], [0.781, 5.751, 21.948], [9.93, 6.084, 14.443], [0.433, 9.678, 16.996], [7.252, 3.475, 16.288], [9.607, 6.706, 19.321], [2.469, 1.221, 19.205], [1.152, 2.922, 19.013], [7.902, 5.577, 14.119], [2.527, 1.915, 21.463], [2.529, 9.887, 21.662], [9.826, 2.386, 19.482], [9.33, 1.577, 17.728], [4.107, 6.643, 19.617], [0.778, 0.501, 21.949], [6.032, 1.912, 21.463], [5.96, 7.207, 19.214], [2.527, 7.166, 21.465], [6.508, 3.216, 12.975], [4.28, 5.75, 21.944], [9.933, 7.306, 15.931], [4.282, 7.116, 23.418], [7.923, 0.53, 19.762], [9.529, 9.886, 21.657], [4.281, 4.309, 23.471], [0.443, 0.61, 19.769], [6.031, 9.884, 21.656], [6.273, 1.782, 19.39], [9.452, 5.063, 18.016], [9.923, 4.132, 15.001], [0.78, 1.869, 23.423], [7.906, 3.139, 19.506], [9.544, 9.822, 18.532], [2.53, 3.163, 23.049], [8.707, 1.564, 14.931], [7.779, 9.56, 23.473], [0.777, 9.561, 23.474], [3.716, 4.587, 16.046], [6.164, 1.282, 17.368], [3.319, 5.479, 14.354], [2.529, 8.414, 23.05], [4.281, 9.558, 23.472], [0.78, 4.312, 23.476], [1.058, 1.734, 15.868], [7.78, 1.869, 23.422], [5.712, 8.744, 18.181], [4.28, 1.867, 23.418], [2.53, 4.636, 21.66], [9.53, 1.915, 21.466], [6.031, 8.412, 23.046], [9.529, 8.413, 23.046], [7.923, 1.23, 16.603], [8.279, 10.037, 16.735], [7.233, 7.972, 16.212], [1.466, 5.944, 14.568], [4.047, 4.059, 13.19], [0.066, 0.872, 14.838], [0.283, 8.438, 19.385], [1.195, 3.87, 12.207], [4.267, 10.06, 16.95], [1.086, 8.304, 16.095], [1.158, 4.086, 16.888], [0.501, 1.565, 13.218], [8.412, 8.161, 18.564], [5.415, 9.093, 15.015], [6.491, 6.549, 12.28], [0.316, 9.452, 14.368], [4.397, 7.048, 13.739], [7.291, 2.559, 11.271], [1.867, 7.245, 17.388], [9.741, 7.389, 12.966]]}, "run_times": ["melt and quench of 2 cells with the learned potential PET-MAD, 64 runs (164 atoms): 2,207 to 5,026 s each on 4 vCPUs (AMD EPYC, Intel Xeon).", "r²SCAN relaxation, 128 runs (164 atoms): 118 to 1,129 s each on 16 vCPUs (AMD EPYC, Intel Xeon).", "HSE06 single point, 4 runs (164 atoms): 443 to 894 s each on 16 vCPUs (AMD EPYC, Intel Xeon)."]}